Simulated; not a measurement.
{"formula": "C13H19ClO4", "space_group": "P2_1", "property": "band gap", "method": {"name": "HSE06, without phonons or spin–orbit coupling, but for the values that name the coupling", "program": "dft", "known_error": "In our tests on crystals of molecules or rare-gas atoms, HSE06's gap was 2 to 4.6 eV narrower than our G₀W₀'s and 3.8 narrower than one measured band gap, though 0.3 above one edge of absorption."}, "notes": ["Coordinates of k are in the reciprocal axes of the conventional cell."], "values": {"band_gap_eV": 5.8, "gap_type": "direct", "valence_top_at": "zone-boundary point k = (0.5, 0, 0)", "conduction_bottom_at": "zone-boundary point k = (0.5, 0, 0)", "least_direct_gap_eV": 5.8, "band_gap_with_spin_orbit_eV": 5.8}, "structure": {"cell": {"a": 5.385, "b": 9.364, "c": 12.711, "beta": 90.83}, "sites": [["C", "2a", 0.0105, 0, 0.2386], ["C", "2a", 0.0292, 0.4098, 0.8565], ["C", "2a", 0.0371, 0.9109, 0.3386], ["C", "2a", 0.1617, 0.2899, 0.8524], ["C", "2a", 0.1826, 0.3851, 0.4209], ["C", "2a", 0.1701, 0.2994, 0.6521], ["C", "2a", 0.2195, 0.2022, 0.9481], ["C", "2a", 0.229, 0.4642, 0.5234], ["C", "2a", 0.2591, 0.8549, 0.8181], ["C", "2a", 0.2789, 0.2367, 0.7536], ["C", "2a", 0.334, 0.0083, 0.8375], ["C", "2a", 0.3772, 0.5993, 0.5095], ["C", "2a", 0.3876, 0.5239, 0.1435], ["H", "2a", 0.0469, 0.9467, 0.0695], ["H", "2a", 0.0986, 0.2806, 0.4341], ["H", "2a", 0.0578, 0.448, 0.3709], ["H", "2a", 0.0917, 0.2257, 1.0116], ["H", "2a", 0.1037, 0.2097, 0.6037], ["H", "2a", 0.0579, 0.8474, 0.8098], ["H", "2a", 0.1379, 0.5782, 0.7517], ["H", "2a", 0.2216, 0.8624, 0.3408], ["H", "2a", 0.358, 0.3697, 0.3805], ["H", "2a", 0.2883, 0.4838, 0.2115], ["H", "2a", 0.2906, 0.6677, 0.4501], ["H", "2a", 0.3215, 0.7879, 0.8835], ["H", "2a", 0.3316, 0.462, 0.0744], ["H", "2a", 0.3282, 0.6338, 0.1305], ["H", "2a", 0.344, 0.8168, 0.746], ["H", "2a", 0.4083, 0.2259, 0.9773], ["H", "2a", 0.3904, 0.6572, 0.5837], ["H", "2a", 0.4774, 0.2649, 0.7557], ["H", "2a", 0.4356, 0.0726, 0.5157], ["O", "2a", -0.0085, 0.4959, 0.5702], ["O", "2a", 0.1961, 0.0536, 0.9263], ["O", "2a", 0.2529, 0.0847, 0.7462], ["O", "2a", 0.3559, 0.3773, 0.5986], ["Cl", "2a", 0.2884, 0.1074, 0.2222]], "relaxed_in": "r²SCAN+rVV10", "starting_structure": "a measured one from the Crystallography Open Database"}, "ground_state": {"method": "r²SCAN+rVV10", "program": "dft", "energy_above_hull_meV_per_atom": 201, "band_gap_eV": 4.59, "magnetic_order": "none"}, "notes_on_the_results": {"notes": ["Spin–orbit coupling doesn't change the gap in r²SCAN on this structure, and so is taken not to change HSE06's.", "The remaining notes are on the crystal's structure and ground state.", "Its volume ends 7% smaller than in the measured structure from which it began. The calculation leaves out thermal and zero-point expansion."]}, "run_times": {"this_property": ["HSE06 single point with band energies (74 atoms, 8 k-points, bands at 5 k-points): 54 s on 16 vCPUs (AMD EPYC).", "r²SCAN single point, 2 runs (74 atoms): 7 s (16 k-points) and 24 s (60 k-points) on 16 vCPUs (AMD EPYC).", "r²SCAN single point with band energies, 3 runs (74 atoms, 16 k-points): from 21 s (bands at 27 k-points) to 37 s (bands at 54 k-points) on 16 vCPUs (AMD EPYC), summing to 83 s.", "r²SCAN+SOC single point with band energies (74 atoms, 16 k-points, with a search for the band edges over many further k-points): 2.1 min on 16 vCPUs (AMD EPYC).", "Together these used 79 vCPU-minutes.", "Of these, the runs added for a study of the band edges with spin–orbit coupling (methods run: r²SCAN, r²SCAN+SOC) used 64 vCPU-minutes.", "A calculation may also rest on runs that weren't added for it."]}}